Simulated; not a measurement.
{"material": "Fm-3m TaC(100) on P6₄22 TaSi₂(10-10)", "family": "joints between two conductors", "design": {"substrate": "TaSi2", "film": "TaC", "fit": 1}, "method": "One abrupt interface between two stoichiometric slabs in vacuum, at 0 K, with the film strained to the substrate. Indices are on the axes of each space group's standard setting. Each crystal was relaxed beforehand in r²SCAN+rVV10 in VASP. The learned potential PET-MAD ranked its faces and endings, and with D3 chose the arrangement, and but for magnetic metals and some other magnets set the film's thinning and inner displacements and each slab's far face, which DFT holds as they are. r²SCAN+rVV10 in our DFT code (PAW, 480 eV, dipole correction) relaxed up to 6 Å on each side of the interface, and the same atoms of each slab alone, for up to three pairs of endings. The values are those of the pair with the highest work of separation less the cost of its two cuts, which is the potential's less what the bare slabs gain in DFT.", "check_against_measurements": {"summary": "The works were compared with published values for 30 pairs. The 6 pairs of solid elements, whose values rest on estimated surface energies, were 0.27 J/m² off (root mean square), but the 24 of a metal on a carbide, nitride or boride, mostly measured as liquid drops and then raised by 28% (the median by which the solid metals' calculated surface energies exceed their liquids' measured surface tensions), were 1.3 J/m² too high on average, and their differences hardly beat predicting none (1.15 against 1.26 J/m²). The work functions of 41 faces, nearly all of elements, were 0.31 eV off, and 0.11 eV too low on average. Works between other compounds, and the distance, are unchecked. About a fifth of the library was added after this comparison: most of its magnets, ordered alloys and semimetals, every crystal of over 24 atoms, and those with Pr, Nd or a noble gas.", "properties": {"work of separation": {"bar": "missed, with an error in a change of 1.18 J/m², against a bar of 0.45 and 1.44 for predicting no change", "least_change_taken_as_resolved": "1.45 J/m²"}, "contact potential": {"bar": "missed, with an error in a change of 0.41 eV, against a bar of 0.30 and 0.82 for predicting no change", "least_change_taken_as_resolved": "0.45 eV"}}}, "warnings": ["Nothing tests how far the two crystals would react in time, or whether this interface could be grown. Other faces, endings or oxygen contents can give very different values."], "substrate": {"formula": "TaSi2", "space_group": "P6_422", "lattice_lengths_A": [4.767, 4.767, 6.553], "face": "(10-10)", "cells_in_the_ending": 1, "outer_planes_before_relaxing": "Ta, Si₂ at 0.7 Å, Si at 1.3 Å, Ta₂ at 2.1 Å", "on_the_relaxed_bare_face": "each element's outermost atom lies at a depth of 0.0 Å for Ta and 0.3 Å for Si", "bare_work_function_eV": 3.84}, "film": {"formula": "TaC", "space_group": "Fm-3m", "lattice_lengths_A": [4.455, 4.455, 4.455], "face": "(100)", "cells_in_the_ending": 1, "outer_planes_before_relaxing": "TaC, TaC at 2.2 Å", "on_the_relaxed_bare_face": "each element's outermost atom lies at a depth of 0.0 Å for C and 0.2 Å for Ta", "note": "The lattice lengths are the unstrained crystal's, and the bare levels the strained film's.", "bare_work_function_eV": 3.77}, "fit": "6 cells of TaC(100) on 2 of TaSi₂(10-10), with [011] along [0001], in 62.5 Å² and 126 atoms; the film is strained by +4.0% and +0.9% in the plane and −0.5% along its normal", "values": {"work_of_separation_J_per_m2": 2.81, "shortest_distance_across_A": 1.97, "contact_potential_eV": -0.07}, "standard_errors": {}, "definitions": {"work_of_separation_J_per_m2": "The energy to part the interface into two relaxed slabs, with the film still strained.", "shortest_distance_across_A": "The shortest distance between an atom of the substrate and one of the film.", "contact_potential_eV": "The film's work function less the substrate's, on the bare faces that join."}, "search": ["the learned potential PET-MAD, with D3's dispersion, relaxed 32 placings of 2 pairs of endings, and has a work of separation of 2.87 J/m² for this one", "TaSi₂ ends, before relaxing and in one cell of its face, in Ta, Si₂ at 0.7 Å, Si at 1.3 Å, Ta₂ at 2.1 Å", "TaC ends, before relaxing and in one cell of its face, in TaC, TaC at 2.2 Å"], "other_endings": ["in the same DFT with TaSi₂ ending in Si₂, Si at 0.7 Å, Ta₂ at 1.4 Å, Si at 2.2 Å, which ranks 0.71 J/m² behind: contact potential −0.71 eV and work of separation 2.10 J/m², with a bare work function of 4.47 eV for TaSi₂ and C–Si nearest across (its joined cell's furthest atom, of Si, moved 0.61 Å)"], "bonding": "shortest distance across 1.97 Å (C–Si, the film's atom first); contacts within 1.17 times their covalent radii and 0.7 Å of both atoms' shortest: C–Si 1.6 per nm² at 1.97 Å, C–Ta 3.2 per nm² at 2.12–2.14 Å, Ta–Si 4.8 per nm² at 2.74–2.76 Å", "structure": {"cell_A": [[0.0, 6.553, 0.0], [-9.534, 0.0, 0.0], [0.0, 0.0, 38.4]], "symbols": "Si Si Si Ta Ta Si Si Si Ta Si Si Si Ta Ta Si Si Si Ta Si Si Si Ta Ta Si Si Si Ta Si Si Si Ta Ta Si Si Si Ta Si Si Si Ta Ta Si Si Si Ta Si Si Si Ta Ta Si Si Si Ta Ta C Ta C Ta C Ta C Ta C Ta C Ta C Ta C Ta C Ta C Ta C Ta C Ta C Ta C Ta C Ta C Ta C Ta C Ta C Ta C Ta C Ta C Ta C Ta C Ta C Ta C Ta C Ta C Ta C Ta C Ta C Ta C Ta C Ta C Ta C Ta C", "substrate_atoms": 54, "positions_from_the_learned_potential_A": [[-1.36, 6.34, 7.03], [-3.39, 2.4, 7.03], [-0.0, 4.37, 7.45], [-3.64, 0.01, 8.18], [-1.13, 2.18, 8.19], [-2.38, 4.37, 8.81], [-3.49, 2.17, 9.61], [-1.27, 0.02, 9.61], [-4.77, 4.37, 10.23], [-3.53, 6.53, 10.88], [-1.24, 2.2, 10.89], [-2.39, 4.37, 11.5], [-1.19, 0.0, 12.26], [-3.58, 2.18, 12.26], [-4.76, 4.37, 12.99], [-1.13, 2.19, 13.68], [-3.64, 0.0, 13.68], [-2.38, 4.38, 14.29], [-1.14, 0.02, 14.98], [-3.61, 2.18, 14.96], [-0.01, 4.37, 15.52], [-3.57, 0.01, 16.38], [-1.17, 2.21, 16.4], [-2.37, 4.4, 17.1], [-3.58, 2.27, 17.71], [-1.15, 0.02, 17.77], [-4.92, 4.39, 18.21], [-6.13, 6.34, 7.03], [-8.16, 2.4, 7.03], [-4.77, 4.37, 7.45], [-8.4, 0.01, 8.18], [-5.9, 2.18, 8.19], [-7.15, 4.37, 8.81], [-8.26, 2.17, 9.61], [-6.04, 0.02, 9.61], [-0.0, 4.37, 10.23], [-8.3, 6.53, 10.88], [-6.01, 2.2, 10.89], [-7.15, 4.37, 11.5], [-5.96, 0.0, 12.26], [-8.34, 2.18, 12.26], [-0.0, 4.37, 12.99], [-5.89, 2.18, 13.66], [-8.41, 6.55, 13.66], [-7.15, 4.38, 14.26], [-5.92, 6.54, 15.01], [-8.38, 2.17, 14.97], [-4.76, 4.39, 15.53], [-8.35, 6.52, 16.35], [-5.92, 2.19, 16.32], [-7.17, 4.31, 16.97], [-8.3, 2.18, 17.68], [-5.57, 0.43, 18.23], [-9.43, 4.4, 18.21], [-5.62, 4.31, 31.16], [-4.03, 2.67, 31.37], [-7.21, 2.67, 29.05], [-5.62, 4.31, 29.12], [-5.63, 4.31, 26.89], [-7.22, 5.95, 26.89], [-7.22, 2.68, 24.68], [-5.64, 4.31, 24.66], [-5.63, 4.26, 22.38], [-7.23, 2.67, 22.41], [-7.32, 2.66, 20.24], [-5.6, 4.27, 20.21], [-2.44, 4.31, 31.16], [-0.85, 2.67, 31.37], [-4.04, 2.67, 29.05], [-2.45, 4.31, 29.12], [-2.45, 4.31, 26.89], [-4.04, 5.95, 26.89], [-4.06, 2.69, 24.69], [-2.44, 4.31, 24.69], [-2.46, 4.31, 22.49], [-4.04, 2.67, 22.5], [-3.95, 2.62, 20.36], [-2.43, 4.32, 20.19], [-8.8, 4.31, 31.16], [-7.21, 2.67, 31.37], [-0.86, 2.67, 29.05], [-8.8, 4.31, 29.12], [-8.8, 4.31, 26.89], [-0.86, 5.95, 26.89], [-0.84, 2.68, 24.69], [-8.8, 4.31, 24.67], [-8.77, 4.34, 22.41], [-0.84, 2.68, 22.49], [-0.91, 2.61, 20.39], [-8.84, 4.36, 20.24], [-5.62, 1.03, 31.16], [-4.03, 5.95, 31.37], [-7.21, 5.94, 29.05], [-5.62, 1.03, 29.12], [-5.63, 1.03, 26.89], [-7.22, 2.67, 26.89], [-7.22, 5.94, 24.67], [-5.63, 1.03, 24.65], [-5.64, 1.06, 22.42], [-7.18, 5.95, 22.41], [-7.22, 5.95, 20.27], [-5.63, 1.04, 20.11], [-2.44, 1.03, 31.16], [-0.85, 5.95, 31.37], [-4.04, 5.94, 29.05], [-2.45, 1.03, 29.12], [-2.45, 1.03, 26.89], [-4.04, 2.67, 26.89], [-4.04, 5.92, 24.68], [-2.45, 1.03, 24.71], [-2.45, 1.03, 22.56], [-4.06, 5.95, 22.49], [-3.91, 5.99, 20.39], [-2.43, 1.04, 20.3], [-8.8, 1.03, 31.16], [-7.21, 5.95, 31.37], [-0.86, 5.94, 29.05], [-8.8, 1.03, 29.12], [-8.8, 1.03, 26.89], [-0.86, 2.67, 26.89], [-0.84, 5.94, 24.7], [-8.8, 1.03, 24.7], [-8.77, 1.02, 22.52], [-0.85, 5.95, 22.53], [-0.88, 6.07, 20.41], [-8.8, 1.03, 20.27]], "relaxed_positions_A": [[-1.36, 6.34, 7.03], [-3.39, 2.4, 7.03], [-0.0, 4.37, 7.45], [-3.64, 0.01, 8.18], [-1.13, 2.18, 8.19], [-2.38, 4.37, 8.81], [-3.49, 2.17, 9.61], [-1.27, 0.02, 9.61], [-4.77, 4.37, 10.23], [-3.53, 6.53, 10.88], [-1.24, 2.2, 10.89], [-2.39, 4.37, 11.5], [-1.19, 0.0, 12.26], [-3.58, 2.18, 12.26], [-4.76, 4.37, 13.01], [-1.13, 2.18, 13.72], [-3.64, 0.01, 13.71], [-2.38, 4.37, 14.33], [-1.13, -0.0, 15.02], [-3.63, 2.19, 15.0], [-0.0, 4.36, 15.55], [-3.59, 0.02, 16.44], [-1.15, 2.19, 16.46], [-2.39, 4.4, 17.17], [-3.59, 2.3, 17.76], [-1.12, -0.02, 17.8], [-4.94, 4.39, 18.28], [-6.13, 6.34, 7.03], [-8.16, 2.4, 7.03], [-4.77, 4.37, 7.45], [-8.4, 0.01, 8.18], [-5.9, 2.18, 8.19], [-7.15, 4.37, 8.81], [-8.26, 2.17, 9.61], [-6.04, 0.02, 9.61], [-0.0, 4.37, 10.23], [-8.3, 6.53, 10.88], [-6.01, 2.2, 10.89], [-7.15, 4.37, 11.5], [-5.96, 0.0, 12.26], [-8.34, 2.18, 12.26], [-0.01, 4.37, 13.0], [-5.89, 2.17, 13.7], [-8.4, 6.56, 13.7], [-7.15, 4.37, 14.28], [-5.92, 6.53, 15.05], [-8.38, 2.19, 15.0], [-4.77, 4.39, 15.57], [-8.35, 6.53, 16.39], [-5.92, 2.19, 16.39], [-7.19, 4.3, 17.04], [-8.29, 2.15, 17.8], [-5.56, 0.42, 18.33], [-9.44, 4.38, 18.26], [-5.6, 4.33, 31.25], [-4.01, 2.69, 31.46], [-7.2, 2.69, 29.13], [-5.61, 4.33, 29.2], [-5.61, 4.33, 26.97], [-7.2, 5.97, 26.97], [-7.18, 2.7, 24.75], [-5.61, 4.33, 24.76], [-5.62, 4.31, 22.49], [-7.21, 2.7, 22.5], [-7.32, 2.69, 20.33], [-5.59, 4.3, 20.29], [-2.43, 4.33, 31.25], [-0.84, 2.69, 31.46], [-4.02, 2.69, 29.13], [-2.43, 4.33, 29.2], [-2.43, 4.33, 26.97], [-4.02, 5.97, 26.97], [-4.03, 2.7, 24.75], [-2.43, 4.33, 24.78], [-2.44, 4.32, 22.59], [-4.02, 2.7, 22.59], [-3.92, 2.63, 20.47], [-2.44, 4.34, 20.32], [-8.78, 4.33, 31.25], [-7.19, 2.69, 31.46], [-0.84, 2.69, 29.13], [-8.78, 4.33, 29.2], [-8.79, 4.33, 26.97], [-0.84, 5.97, 26.97], [-0.82, 2.71, 24.75], [-8.78, 4.33, 24.77], [-8.78, 4.33, 22.52], [-0.83, 2.7, 22.57], [-0.9, 2.63, 20.48], [-8.83, 4.37, 20.31], [-5.6, 1.06, 31.25], [-4.01, 5.97, 31.46], [-7.2, 5.97, 29.13], [-5.61, 1.05, 29.2], [-5.61, 1.05, 26.97], [-7.2, 2.69, 26.97], [-7.19, 5.95, 24.74], [-5.61, 1.05, 24.75], [-5.62, 1.07, 22.53], [-7.19, 5.96, 22.5], [-7.24, 5.97, 20.36], [-5.6, 1.03, 20.21], [-2.43, 1.06, 31.25], [-0.84, 5.97, 31.46], [-4.02, 5.97, 29.13], [-2.43, 1.05, 29.2], [-2.43, 1.05, 26.97], [-4.02, 2.69, 26.97], [-4.04, 5.95, 24.74], [-2.43, 1.05, 24.79], [-2.43, 1.07, 22.62], [-4.02, 5.96, 22.57], [-3.89, 6.02, 20.49], [-2.43, 1.06, 20.33], [-8.78, 1.06, 31.25], [-7.19, 5.97, 31.46], [-0.84, 5.97, 29.13], [-8.78, 1.05, 29.2], [-8.79, 1.05, 26.97], [-0.84, 2.69, 26.97], [-0.84, 5.96, 24.76], [-8.78, 1.05, 24.78], [-8.74, 1.07, 22.59], [-0.84, 5.97, 22.61], [-0.86, 6.1, 20.5], [-8.8, 1.06, 20.35]], "largest_force_eV_per_A": 0.058}, "run_times": ["structure search with the learned potential PET-MAD and D3 (126 atoms): 208 s on 16 vCPUs (AMD EPYC).", "r²SCAN+rVV10 relaxation of a slab in our DFT code, 5 runs (54 to 126 atoms): 40 to 789 s each on 16 vCPUs (AMD EPYC).", "r²SCAN+rVV10 single point of a slab in our DFT code, 5 runs (54 to 126 atoms): 35 to 244 s each on 16 vCPUs (AMD EPYC)."]}